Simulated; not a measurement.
{"formula": "S", "space_group": "R-3", "property": "sound speeds, the Debye temperature, and rough estimates of the thermal conductivity", "method": {"name": "Christoffel's equation for sound, starting from the crystal as relaxed in OFR2", "program": "VASP 6.6.1", "run_in": "OFR2", "by_quantity": ["Debye temperature, longitudinal speed of sound, transverse speed of sound: OFR2, from the elastic constants"], "in_general": "The elastic constants, from strained cells in the ground state's own method, give the speeds and the Debye temperature. Cahill's model gives the conductivity of a glass, and Slack's formula a rough one for the crystal, with no scattering calculated and the anharmonicity guessed from Poisson's ratio. In our test on 51 measured crystals, with r²SCAN's elastic constants, Slack's was typically off by a factor of 2.6, either way. The ground state's own program gives the stresses. Our own scripts fit the elastic constants to them, and apply the published formulas."}, "caution": "Some of these results are doubtful; see the notes after them.", "structure": {"cell": {"a": 10.694, "c": 4.304}, "sites": [["S", "18f", 0.0424, 0.1926, 0.1047]], "relaxed_in": "OFR2", "starting_structure": "a measured one from the Crystallography Open Database"}, "values": {"longitudinal_sound_speed_of_a_polycrystal_in_km/s": 2.85, "shear_sound_speed_of_a_polycrystal_in_km/s": 1.72, "Debye_mean_of_the_sound_speeds_in_km/s": 1.82, "highest_sound_speed_in_any_direction_in_km/s": 3.52, "lowest_sound_speed_in_any_direction_in_km/s": 1.35, "acoustic_impedance_of_a_polycrystal_in_MRayl": 6.4, "Debye_temperature_from_the_elastic_constants_in_K": 189, "least_lattice_thermal_conductivity_at_300_K_by_Cahill's_model_in_W/(m_K)": 0.41, "lattice_thermal_conductivity_at_300_K_by_Slack's_formula_in_W/(m_K)": 1.1}, "notes_on_the_results": {"notes": ["Sound, from the elastic constants by VASP's OFR2: in a polycrystal 2.85 km/s lengthwise and 1.72 in shear, from a bulk modulus of 9.5 GPa, a shear modulus of 6.6 GPa and a density of 2.25 g/cm³. Its acoustic impedance is 6.4 MRayl.", "The three waves' speeds in km/s are 3.41, 2.22 and 1.47 along a; 2.15, 1.63 and 1.63 along c. Over all directions they range from 1.35 to 3.52.", "Debye temperature: 189 K, from a mean speed of 1.82 km/s, which is over the single crystal's directions and weights the slowest waves most.", "Cahill's model gives 0.41 W/(m K) at 300 K for the conductivity that its lattice would have as a glass, which is roughly the least that it could have.", "Slack's formula gives 1.1 W/(m K) at 300 K, for 6 atoms in the primitive cell and a Grüneisen parameter of 1.35, which is only guessed from Poisson's ratio, 0.22. No scattering of phonons was calculated.", "Its strongest bonds join up in one direction at most, so the forces between its chains, molecules, ions or lone atoms set most of its speeds. Vibrations, which are left out, would soften those forces. Cahill's model counts every atom, and so can be too high for a crystal of stiff molecules. OFR2 has no long-range dispersion forces, so any speed that rests on contacts between neutral layers, chains or molecules is unsure."], "on_the_method": {"caveats": ["Its strongest bonds join up in one direction at most, so the forces between its chains, molecules, ions or lone atoms set most of its speeds. Vibrations, which are left out, would soften those forces. Cahill's model counts every atom, and so can be too high for a crystal of stiff molecules. OFR2 has no long-range dispersion forces, so any speed that rests on contacts between neutral layers, chains or molecules is unsure."]}}, "run_times": {"this_calculation": ["The learned potential PET-OMat, finite-difference Hessian to precondition DFT's relaxation, 5 runs (6 atoms): 5 to 9 s each on 4 vCPUs (AMD EPYC), summing to 38 s.", "VASP, OFR2 relaxation in a fixed cell for the elastic constants, 5 runs (6 atoms, 135 k-points): from 32 s (1 step) to 2.5 min (3 steps) on 16 vCPUs, summing to 7.8 min.", "Together these used 2.1 vCPU-hours."]}}